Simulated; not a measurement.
{"formula": "NiCo2Se4", "space_group": "C2/m", "property": "magnetic moments under pressure", "method": {"name": "r²SCAN, from cells of slightly less and more volume with the shape and atoms relaxed, at 0 K", "program": "dft", "known_error": "In our tests of r²SCAN on three strongly magnetic metals, the net moment's fall with pressure was within 12% of the measured one in two of them, but three times too small in YFe₂, and in 29 crystals whose d ln m/d ln V was 1 or more, another meta-GGA found no magnetic order in half, and typically differed by a factor of two in the rest."}, "notes": ["Those differ slightly, which adds to the error of any difference between the runs, and can by itself fail a check.", "The remaining notes are on the crystal's structure and ground state.", "A real form can lie above another if it is made at high pressure or temperature. DFT can also misrank two forms, as r²SCAN puts rutile above anatase, and hcp Co above bcc.", "Without a U, r²SCAN can turn an insulating sulfide or selenide with moments into a metal, as r²SCAN did GaV₄S₈ in our tests, though most such metals had no gap in HSE06 either.", "r²SCAN can give a metal moments that are too large, or that the real one lacks, and can choose the wrong order."], "values": {"log_moment_slope_with_log_volume": 2.95, "hydrostatic_bulk_modulus_GPa": 75.9}, "structure": {"cell": {"a": 12.304, "b": 3.555, "c": 6.125, "beta": 119.36}, "sites": [["Ni", "2a", 0, 0, 0], ["Co", "4i", 0.2584, 0, 0.2725], ["Se", "4i", 0.1307, 0, 0.4616], ["Se", "4i", 0.364, 0, 0.0274]], "relaxed_in": "r²SCAN", "starting_structure": "a calculated one from the Materials Project"}, "ground_state": {"method": "r²SCAN", "program": "dft", "energy_above_hull_meV_per_atom": 53, "magnetic_order": "antiferromagnetic"}, "notes_on_the_results": {"notes": ["With 2% less and more volume (steps of 0.02 in ln V), and the shape and atoms relaxed, in the same magnetic order, the pressure changes by +1.61 and −1.42 GPa, which is a bulk modulus of 75.9 GPa. Each 1% of volume changes a by 0.56%, b by 0.17% and c by 0.25%, and the angles too.", "The integral of the spin density's size, which is 0.26 μB per atom, changes by −6.42% when squeezed and by +5.39% when stretched, so d ln m/d ln V is 2.95.", "The remaining notes are on the crystal's structure and ground state.", "The crystal lies 53 meV per atom above another structure of this formula, one built by analogy with a form of NiCo₂S₄, in space group Fd-3m."]}, "run_times": {"this_property": ["r²SCAN relaxation in a fixed cell, 6 runs (14 atoms, 396 k-points, spin-polarised): from 45 s (2 steps) to 86 s (5 steps) on 16 vCPUs (AMD EPYC), summing to 6.4 min.", "r²SCAN relaxation in a fixed cell (14 atoms, 396 k-points, spin-polarised, 4 steps): 6.8 min on 16 vCPUs (AMD EPYC).", "Together these used 3.5 vCPU-hours."]}}